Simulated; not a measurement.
{"formula": "KLi3GeO4", "space_group": "P-1", "property": "surface energy and band edges", "of": {"face": "(1 2 -2)", "termination": "Li2Ge, with LiO at 0.34 Å beneath it as cut"}, "method": {"name": "r²SCAN on a slab", "program": "dft"}, "notes": ["The slab is bare and stoichiometric. A learned potential (PET-OMat) chose its cut and starting positions, from which r²SCAN relaxed it, with its middle held.", "The remaining notes are on the crystal's structure and ground state.", "The gap in r²SCAN is typically 20 to 30% too narrow, by our tests."], "caution": "Some of these results are doubtful; see the notes after them.", "values": {"surface_energy_J_per_m2": null, "ionisation_energy_eV": null, "electron_affinity_eV": null}, "structure": {"cell": {"a": 5.83, "b": 7.447, "c": 9.889, "alpha": 83.47, "beta": 76.48, "gamma": 79.65}, "sites": [["K", "2i", 0.0014, 0.3836, 0.3845], ["K", "2i", 0.0414, 0.1412, 0.128], ["Li", "2i", 0.1897, 0.4485, 0.8969], ["Li", "2i", 0.1959, 0.1755, 0.6465], ["Li", "2i", 0.1889, 0.9439, 0.3958], ["Li", "2i", 0.4305, 0.0478, 0.8761], ["Li", "2i", 0.4645, 0.5744, 0.3714], ["Li", "2i", 0.4763, 0.322, 0.1136], ["Ge", "2i", 0.1655, 0.7061, 0.1484], ["Ge", "2i", 0.4427, 0.7907, 0.6342], ["O", "2i", 0.1401, 0.2038, 0.8491], ["O", "2i", 0.1787, 0.7111, 0.3244], ["O", "2i", 0.19, 0.9352, 0.593], ["O", "2i", 0.1929, 0.4859, 0.0905], ["O", "2i", 0.3482, 0.6093, 0.7573], ["O", "2i", 0.363, 0.8376, 0.0343], ["O", "2i", 0.3813, 0.3265, 0.5093], ["O", "2i", 0.3934, 0.1037, 0.278]], "relaxed_in": "r²SCAN", "starting_structure": "a measured one from the Crystallography Open Database", "slab": {"atoms": 180, "thickness_A": 12.5, "surface_cell": {"a": 12.66, "b": 13.04, "gamma": 82.6}}}, "ground_state": {"method": "r²SCAN", "program": "dft", "energy_above_hull_meV_per_atom": 0, "magnetic_order": "none"}, "notes_on_the_results": {"notes": ["More than 3.5 Å below the face, neighbouring atoms move 0.6 Å against each other as the slab relaxes, so it may no longer be a piece of this crystal. So its figures are unreliable, and none is given as a value.", "The cut breaks 9.8 K–O (2.69 to 2.93 Å), 7.3 Li–O (1.90 to 2.22 Å) and 2.4 Ge–O (1.76 to 1.79 Å) bonds per nm², for the two new faces together."], "on_the_method": {"known_error": "None applies, since it gives no value."}}, "run_times": {"this_property": ["The learned potential PET-OMat, first guess at the structure, which DFT may not use (36 atoms): 9 s on 4 vCPUs (Intel Xeon).", "The learned potential PET-OMat, screening and relaxations of candidate slabs, 5 runs: from 8 s (at most 128 atoms) to 9.7 min (at most 200 atoms, 6 faces) on 16 vCPUs, summing to 25 min.", "r²SCAN relaxation in a fixed cell, 7 runs (cell with vacuum): from 29 s (72 atoms, 9 k-points, 7 steps) to 4.0 min (252 atoms, 4 k-points, 9 steps) on 16 vCPUs (AMD EPYC), summing to 9.4 min.", "r²SCAN single point, 12 runs: from 7 s (36 atoms, 36 k-points) to 2.8 min (252 atoms, 4 k-points, cell with vacuum) on 16 vCPUs, summing to 9.0 min.", "r²SCAN single point with band energies, 3 runs (cell with vacuum): from 99 s (108 atoms, 12 k-points, bands at 29 k-points) to 5.7 min (252 atoms, 4 k-points, bands at 14 k-points) on 16 vCPUs, summing to 10 min.", "r²SCAN single point with band energies (36 atoms, 18 k-points, bands at 1 k-point): 13 s on 4 vCPUs (Intel Xeon).", "HSE06 single point with band energies (36 atoms, 18 k-points, bands at 1 k-point): 20 s on 16 vCPUs (AMD EPYC).", "HSE06 single point, 2 runs (cell with vacuum): 71 s (72 atoms, 6 k-points) and 2.2 min (108 atoms, 4 k-points) on 16 vCPUs (AMD EPYC).", "Together these used 15 vCPU-hours.", "These runs were for 4 cuts of its faces together."]}}